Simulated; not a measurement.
{"formula": "Ag2GeF6", "space_group": "P2_1/c", "property": "Seebeck coefficient against doping and temperature", "of": {"carriers": "electrons"}, "method": {"name": "Boltzmann equation at a constant relaxation time, on HSE06's bands with spin–orbit coupling, as our own script fitted them to its levels and r²SCAN's", "program": "The DFT code and BoltzTraP2 26.3.1", "known_error": "In our only tests with gaps over 1 eV in r²SCAN, on three oxides and TiCoSb, whose gaps reach 2.2 eV, it fell short of all 14 measured coefficients, typically by a third."}, "notes": ["BoltzTraP2 interpolated the bands from 145 k-points that symmetry leaves distinct, and misses further points near the edges by about 2 meV.", "Each mass is that of one parabolic band with as many electrons and the same conductivity or Seebeck coefficient.", "The values without an axis are for grains of all orientations side by side. In so low a symmetry the axes are the conductivity's principal ones, which are found anew at each doping and temperature.", "While one sign of carrier conducts, the coefficient depends on how the relaxation time changes with energy, and not on its length. The second set of values has scattering in proportion to the density of states, which in doped crystals missed measurements by more, nearly always falling short, and sometimes had the wrong sign.", "The highest power factor is sought among the dopings of 10¹⁷ to 10²¹ per cm³ that give the coefficient the carriers' own sign, and leave the Fermi level within 0.5 eV of the gap.", "Doping only moves the Fermi level in the static crystal's bands, which is crude at 10²¹ per cm³. Phonon drag and polarons are left out, and whether the crystal can be so doped or so heated isn't calculated.", "The remaining notes are on the crystal's structure and ground state.", "r²SCAN puts Cu's and Ag's filled d levels too high, so such a compound's gap is typically 1 to 2 eV too narrow, and can close."], "caution": "Some of these results are doubtful; see the notes after them.", "values": {"net_doping_per_cm3": [1e+18, 1e+19, 1e+20, 1e+21], "seebeck_coefficient_microvolt_per_K": {"300 K": [-404, -213, -68, null], "600 K": [-493, -298, -124, null], "900 K": [-546, -349, -165, null]}, "seebeck_coefficient_with_scattering_by_density_of_states_microvolt_per_K": {"300 K": [-355, -171, -45, null], "600 K": [-446, -252, -89, null], "900 K": [-499, -303, -125, null]}, "seebeck_coefficient_by_axis_microvolt_per_K": {"best conducting": {"300 K": [-404, -213, -68, null], "600 K": [-494, -298, -124, null], "900 K": [-547, -350, -166, null]}, "second": {"300 K": [-403, -212, -68, null], "600 K": [-493, -298, -123, null], "900 K": [-546, -349, -165, null]}, "third": {"300 K": [-404, -213, -68, null], "600 K": [-493, -298, -123, null], "900 K": [-546, -349, -165, null]}}, "conductivity_over_relaxation_time_1e18_per_ohm_m_s": {"300 K": [0.056, 0.56, 5.5, null], "600 K": [0.055, 0.55, 5.4, null], "900 K": [0.054, 0.54, 5.3, null]}, "conductivity_over_relaxation_time_by_axis_1e18_per_ohm_m_s": {"best conducting": {"300 K": [0.059, 0.58, 5.7, null], "600 K": [0.058, 0.58, 5.7, null], "900 K": [0.057, 0.57, 5.6, null]}, "second": {"300 K": [0.058, 0.57, 5.6, null], "600 K": [0.057, 0.56, 5.5, null], "900 K": [0.056, 0.56, 5.5, null]}, "third": {"300 K": [0.052, 0.52, 5.1, null], "600 K": [0.052, 0.51, 5.0, null], "900 K": [0.051, 0.51, 5.0, null]}}, "fermi_level_above_the_conduction_band_bottom_eV": {"300 K": [-0.06, 0.01, 0.15, null], "600 K": [-0.17, -0.04, 0.14, null], "900 K": [-0.3, -0.11, 0.11, null]}, "conductivity_mass_in_electron_masses": {"300 K": [0.5, 0.5, 0.52, null], "600 K": [0.51, 0.51, 0.52, null], "900 K": [0.52, 0.52, 0.53, null]}, "seebeck_mass_in_electron_masses": {"300 K": [0.5, 0.5, 0.5, null], "600 K": [0.5, 0.5, 0.5, null], "900 K": [0.5, 0.5, 0.51, null]}, "highest_power_factor_over_relaxation_time_1e10_W_per_m_K2_s": {"300 K": 3.0, "600 K": 8.3, "900 K": 15}, "doping_at_that_power_factor_per_cm3": {"300 K": 3e+19, "600 K": 9e+19, "900 K": 2e+20}, "seebeck_coefficient_at_that_power_factor_microvolt_per_K": {"300 K": -130, "600 K": -131, "900 K": -134}, "gap_of_these_bands_eV": 3.85}, "structure": {"cell": {"a": 5.421, "b": 7.122, "c": 7.275, "beta": 121.33}, "sites": [["Ag", "4e", 0.2906, 0.061, 0.6703], ["Ge", "2a", 0, 0, 0], ["F", "4e", 0.2015, 0.716, 0.5627], ["F", "4e", 0.1409, 0.0374, 0.2821], ["F", "4e", 0.308, 0.1254, 1.0257]], "relaxed_in": "r²SCAN", "starting_structure": "a calculated one from the Alexandria database"}, "ground_state": {"method": "r²SCAN", "program": "dft", "energy_above_hull_meV_per_atom": 0, "magnetic_order": "none"}, "notes_on_the_results": {"notes": ["The bands are r²SCAN's, corrected by a fit to HSE06's own levels at 39 k-points. Near the edges the fit misses a point that is left out of it by about 4 meV, on average.", "The bands have a gap of 3.85 eV, against a gap of 2.31 eV in r²SCAN with spin–orbit coupling.", "Within 0.3 eV of their bottom, the conduction bands have minima at Γ (one valley).", "A null Seebeck coefficient at one doping is where the Fermi level would lie over 0.5 eV beyond the gap, which wasn't calculated.", "The remaining notes are on the crystal's structure and ground state.", "The crystal's relaxation moved far from the starting structure."]}, "run_times": {"this_property": ["r²SCAN+SOC single point with band energies, 5 runs (18 atoms, 40 k-points): from 8 s (bands at 8 k-points) to 48 s (bands at 74 k-points) on 16 vCPUs, summing to 2.3 min.", "Gaussian-process model of a hybrid's correction to the bands, 3 runs: 2 to 4 s each on 4 vCPUs (Intel Xeon), summing to 8 s.", "HSE06+SOC single point with band energies, 4 runs (18 atoms, 20 k-points, light settings): from 85 s to 96 s (both of those: bands at 6 k-points) on 32 vCPUs (Intel Xeon), summing to 6.2 min.", "BoltzTraP2, band interpolation and Boltzmann transport (18 atoms, 19 bands, 145 irreducible k-points): 11 s on 4 vCPUs (Intel Xeon).", "BoltzTraP2, band interpolation and search for valleys (18 atoms, 19 bands, 145 irreducible k-points): 6 s on 4 vCPUs (Intel Xeon).", "Together these used 3.9 vCPU-hours."]}}